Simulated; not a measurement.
{"formula": "AsSeS", "space_group": "P2_1", "property": "phonon spectrum", "method": {"name": "harmonic phonons by finite displacements in r²SCAN+rVV10", "program": "The DFT code for the forces and phonopy 4.13 for the dynamical matrices, with our own scripts for the force constants, their interpolation and the sums", "known_error": "In our tests of r²SCAN on insulators without moments, the highest optical frequency at Γ, without any longitudinal shift, was typically 1.3% from the measured one (91 crystals) and the entropy at 298 K 1.2% (62), with nine in ten within about 6 and 4%, but one soft polar mode was 30% too low. Those tests had phonopy's usual interpolation, and not this one, which hasn't been tested against measurement. It's least sure for the softest sound waves, which it can make too stiff or too soft, and so for the displacements, above all in layers, chains or molecules."}, "notes": ["The force constants are from frozen waves at 8 distinct wavevectors, on a superlattice that is at least 13 Å across. 2 further waves were calculated apart, and the interpolation doesn't use them.", "The LO–TO splitting is from Born charges and ε∞ found by perturbation theory with r²SCAN.", "The optical frequencies at Γ are without the shift of the longitudinal modes.", "The sums over the modes are given whether or not the crystal survives to each temperature, and leave out anharmonicity and thermal expansion.", "An instability between the calculated wavevectors could be missed, as could a weak one to a uniform strain.", "The Debye temperature is that of a Debye spectrum with the same mean frequency, and can lie far from the usual one, which rests on the sound waves.", "Wavevectors q are in the reciprocal axes of the conventional cell.", "The remaining notes are on the crystal's structure and ground state.", "The gap in r²SCAN+rVV10 is typically 20 to 30% too narrow, by our tests."], "caution": "Some of these results are doubtful; see the notes after them.", "values": {"has_imaginary_modes": null, "highest_frequency_cm-1": 370, "optical_frequencies_at_gamma_cm-1": [30, 33, 40, 54, 55, 69, 72, 76, 82, 92, 105, 122, 136, 138, 150, 156, 157, 185, 196, 229, 231, 239, 240, 276, 283, 296, 297, 304, 332, 346, 348, 361, 363], "highest_longitudinal_frequency_at_gamma_cm-1": 370, "frequencies_at_zone_boundary_cm-1": {"q = (0, 0, 1/2)": [8, 27, 31, 37, 41, 45, 52, 55, 66, 67, 75, 82, 97, 108, 116, 130, 140, 145, 157, 159, 188, 189, 227, 230, 246, 248, 279, 282, 295, 301, 305, 334, 348, 349, 363, 366], "q = (1/2, 0, 0)": [14, 20, 31, 36, 42, 46, 52, 55, 63, 63, 65, 81, 96, 103, 123, 134, 138, 151, 154, 158, 191, 192, 228, 230, 241, 246, 279, 286, 294, 301, 301, 331, 350, 352, 360, 364], "q = (0, 1/2, 0)": [20, 20, 27, 27, 39, 39, 51, 51, 71, 71, 86, 86, 94, 94, 123, 123, 147, 147, 154, 154, 191, 191, 230, 230, 240, 240, 280, 280, 296, 296, 327, 327, 348, 348, 366, 366], "q = (0, 1/2, 1/2)": [20, 20, 28, 28, 38, 38, 55, 55, 71, 71, 85, 85, 99, 99, 122, 122, 143, 143, 156, 156, 189, 189, 228, 228, 247, 247, 280, 280, 297, 297, 322, 322, 348, 348, 366, 366], "q = (1/2, 1/2, 0)": [21, 21, 30, 30, 43, 43, 53, 53, 69, 69, 79, 79, 96, 96, 124, 124, 146, 146, 156, 156, 191, 191, 229, 229, 244, 244, 282, 282, 297, 297, 321, 321, 349, 349, 364, 364], "q = (1/2, 1/2, 1/2)": [25, 25, 32, 32, 48, 48, 53, 53, 69, 69, 77, 77, 98, 98, 122, 122, 140, 140, 159, 159, 189, 189, 227, 227, 249, 249, 283, 283, 299, 299, 321, 321, 348, 348, 363, 363], "q = (1/2, 0, 1/2)": [25, 29, 30, 42, 43, 48, 53, 53, 65, 69, 72, 73, 95, 106, 120, 126, 134, 153, 156, 162, 185, 193, 222, 231, 250, 250, 281, 286, 296, 303, 306, 334, 345, 348, 360, 364]}, "dispersion_cm-1": {"(ζ, 0, 0)": {"ζ = 0": [0, 0, 0, 30, 33, 41, 55, 55, 69, 72, 76, 83, 93, 105, 122, 136, 138, 150, 156, 157, 185, 196, 229, 234, 240, 240, 276, 284, 297, 297, 304, 333, 348, 353, 362, 363], "ζ = 1/4*": [12, 16, 29, 32, 38, 41, 53, 55, 65, 67, 72, 82, 94, 104, 122, 136, 137, 150, 155, 158, 187, 195, 229, 232, 240, 243, 278, 285, 295, 299, 303, 332, 349, 352, 360, 364], "ζ = 1/2": [14, 20, 31, 36, 42, 46, 52, 55, 63, 63, 65, 81, 96, 103, 123, 134, 138, 151, 154, 158, 191, 192, 228, 230, 241, 246, 279, 286, 294, 301, 301, 331, 350, 352, 360, 364]}, "(0, ζ, 0)": {"ζ = 0": [0, 0, 0, 30, 33, 40, 54, 56, 69, 72, 76, 83, 92, 105, 123, 136, 138, 150, 156, 157, 185, 196, 229, 231, 239, 241, 277, 283, 296, 297, 321, 332, 346, 350, 361, 370], "ζ = 1/4*": [12, 16, 23, 28, 33, 41, 51, 54, 68, 76, 78, 82, 91, 103, 122, 129, 143, 149, 155, 155, 187, 195, 230, 231, 239, 241, 278, 282, 296, 297, 323, 331, 346, 350, 363, 369], "ζ = 1/2": [20, 20, 27, 27, 39, 39, 51, 51, 71, 71, 86, 86, 94, 94, 123, 123, 147, 147, 154, 154, 191, 191, 230, 230, 240, 240, 280, 280, 296, 296, 327, 327, 348, 348, 366, 366]}, "(0, 0, ζ)": {"ζ = 0": [0, 0, 0, 30, 33, 42, 54, 55, 70, 72, 76, 83, 92, 105, 122, 136, 139, 150, 156, 157, 185, 196, 229, 232, 240, 240, 276, 283, 297, 298, 304, 333, 348, 348, 363, 366], "ζ = 1/4*": [11, 19, 27, 31, 36, 44, 51, 56, 68, 70, 77, 79, 95, 106, 119, 134, 139, 148, 156, 159, 185, 193, 228, 231, 242, 245, 278, 282, 296, 300, 304, 333, 348, 349, 363, 366], "ζ = 1/2": [8, 27, 31, 37, 41, 45, 52, 55, 66, 67, 75, 82, 97, 108, 116, 130, 140, 145, 157, 159, 188, 189, 227, 230, 246, 248, 279, 282, 295, 301, 305, 334, 348, 349, 363, 366]}}, "density_of_states": {"bin_width_cm-1": 20, "percent_of_modes": [2, 11, 9, 9, 5, 3, 6, 9, 0, 6, 0, 6, 5, 2, 9, 3, 3, 6, 5]}, "mean_frequency_cm-1": 172, "mean_frequency_by_element_cm-1": {"As": 161, "Se": 134, "S": 221}, "debye_temperature_of_the_mean_frequency_K": 330, "widest_gap_cm-1": 26, "branch_groups": [{"branches": 14, "range_cm-1": [0, 108], "kinetic_energy_percent": {"Se": 47, "As": 34, "S": 18}}, {"branches": 6, "range_cm-1": [116, 162], "kinetic_energy_percent": {"S": 49, "As": 29, "Se": 22}}, {"branches": 2, "range_cm-1": [185, 196], "kinetic_energy_percent": {"As": 66, "S": 24}}, {"branches": 4, "range_cm-1": [222, 250], "kinetic_energy_percent": {"As": 49, "Se": 49}}, {"branches": 2, "range_cm-1": [276, 286], "kinetic_energy_percent": {"Se": 78, "S": 13}}, {"branches": 4, "range_cm-1": [294, 334], "kinetic_energy_percent": {"S": 67, "As": 25}}, {"branches": 4, "range_cm-1": [345, 370], "kinetic_energy_percent": {"S": 76, "As": 24}}], "zero_point_energy_meV_per_atom": 32.0, "vibrational_free_energy_meV_per_atom": {"50 K": 30, "100 K": 24, "200 K": 0, "298 K": -34, "600 K": -182, "1000 K": -438}, "vibrational_entropy_J_per_K_mol_atoms": {"50 K": 7.8, "100 K": 16.3, "200 K": 29.2, "298 K": 38.1, "600 K": 54.8, "1000 K": 67.4}, "isochoric_heat_capacity_J_per_K_mol_atoms": {"50 K": 9.3, "100 K": 15.5, "200 K": 21.2, "298 K": 23.1, "600 K": 24.5, "1000 K": 24.8}, "isochoric_specific_heat_at_298_K_J_per_g_K": 0.372, "mean_on_site_force_constant_N_per_m": {"As": 163, "Se": 126, "S": 119}, "rms_displacement_along_one_axis_at_298_K_Å": null, "rms_displacement_along_one_axis_at_0_K_Å": null, "rms_displacement_by_axis_at_298_K_Å": null}, "structure": {"cell": {"a": 6.556, "b": 7.584, "c": 6.626, "beta": 103.28}, "sites": [["As", "2a", 0.2211, 0, 0.3052], ["As", "2a", 0.2375, 0.5078, 0.1132], ["Se", "2a", 0.1043, 0.4035, 0.6061], ["Se", "2a", 0.3041, 0.6287, 0.7955], ["S", "2a", 0.1144, 0.0592, 0.9633], ["S", "2a", 0.3796, 0.7331, 0.324]], "relaxed_in": "r²SCAN+rVV10", "starting_structure": "a calculated one from the Alexandria database"}, "ground_state": {"method": "r²SCAN+rVV10", "program": "dft", "energy_above_hull_meV_per_atom": 82, "magnetic_order": "none"}, "notes_on_the_results": {"notes": ["For the interpolation, each force constant, apart from the dipoles' part, which is summed by Ewald's method, is shared among its pair's periodic images, with weights that fall as the seventh power of their distance, and the shares are then adjusted to meet Born and Huang's conditions of rotational invariance and zero stress. That leaves the modes at the superlattice's own wavevectors as they were calculated.", "Calculated apart, the lowest mode is 6 cm⁻¹ at q = (0, 0, 1/6), where the interpolation gives 9, and 10 cm⁻¹ at q = (1/4, 0, −1/8), where the interpolation gives 13.", "The mode of 8 cm⁻¹ at q = (0, 0, 1/2) is within the calculation's noise of zero, and so might be imaginary.", "The zone's boundary is listed only where a wave doubles the cell. The softest mode there has 50% of its kinetic energy on Se, 40% on As and 10% on S.", "A mode at Γ or on the zone's boundary is too soft, beside the calculation's noise, to be sure of its frequency or that it's real, so the displacements are unsettled and may be far off, and the sums at 50 to 200 K are less sure than the rest.", "The dispersion's lines are in the reciprocal axes of the conventional cell, and run from Γ up to the wave that doubles the primitive cell. A point with * is interpolated, which is least sure for the lowest branches, and can make a real mode imaginary, or an imaginary one real. At ζ = 0 the longitudinal modes have their shift for that direction.", "The remaining notes are on the crystal's structure and ground state.", "The crystal's relaxation moved far from the starting structure."]}, "run_times": {"this_property": ["r²SCAN+rVV10 single point (12 atoms, 64 k-points): 33 s on 4 vCPUs (AMD EPYC).", "r²SCAN+rVV10 single point, 200 runs: from 11 s (12 atoms, 64 k-points) to 2.5 min (72 atoms, 18 k-points) on 16 vCPUs (AMD EPYC), summing to 2.3 h.", "r²SCAN DFPT permittivity and Born charges with their ground state (12 atoms, 48 k-points, further k-points of its own for the field's response): 50 s on 16 vCPUs (AMD EPYC).", "phonopy, phonon spectrum and thermal properties from given force constants (12 atoms): 3 s on 4 vCPUs (AMD EPYC).", "phonopy, phonon spectrum and thermal properties from given force constants (12 atoms): 14 s on 1 vCPU (Intel Xeon).", "phonopy, phonon density of states from given force constants (12 atoms): 3 s on 1 vCPU (Intel Xeon).", "phonopy, phonon dispersion from given force constants (12 atoms): 1 s on 1 vCPU (Intel Xeon).", "Together these used 37 vCPU-hours."]}}